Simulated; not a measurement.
{"formula": "Y3Ag3Bi4", "space_group": "I-43d", "property": "relaxed structure and formation energy", "method": {"name": "r²SCAN+rVV10", "program": "dft"}, "notes": ["A learned potential took the relaxation's first steps, and DFT finished it. No distortion of lower symmetry was looked for, except any that an order of spins or orbitals brings, so the crystal may be unstable against one.", "The values with spin–orbit coupling rest on a further run, with no atom moved. All the others leave it out. In our tests on four compounds of Pb, formation energies lay 0.12 eV per atom below measured enthalpies on average without the coupling, and 0.03 below with it.", "The hull is built from a list of measured and predicted phases of these elements, in the same method. Most of those were relaxed by a learned potential and then loosely by DFT, which in a few left the potential's cell as it was.", "In our tests the cohesive energies of 22 transition metals missed by 0.4 eV per atom on average, and a compound carries its elements' errors in proportion.", "Without spin–orbit coupling, which lowers free atoms of Tl, Pb, Bi and Po, the cohesive energy is too high.", "The formation energy is relative to hcp Y (ferromagnetic in r²SCAN+rVV10, unlike the real metal; the moments lower that metal by about 40 meV per Y atom), fcc Ag and rhombohedral Bi.", "Our list of phases has no other structure of this formula, so none was compared.", "With spin–orbit coupling a gap in r²SCAN+rVV10 is usually too narrow, so it needn't be nearer the real one than the gap without."], "caution": "Some of these results are doubtful; see the notes after them.", "values": {"formation_energy_eV_per_atom": -0.561, "energy_above_hull_meV_per_atom": 123, "cohesive_energy_eV_per_atom": 3.83, "band_gap_eV": 0.71, "gap_is_direct": false, "least_direct_gap_eV": 0.89, "density_g_per_cm3": 9.24, "volume_Å3_per_atom": 25.62, "magnetic_order": "none", "formation_energy_with_spin_orbit_eV_per_atom": -0.528, "band_gap_with_spin_orbit_eV": 0.5, "least_direct_gap_with_spin_orbit_eV": 0.63, "dimensions_of_bonding": 3, "is_polar": false, "nearest_neighbours_Å": {"Ag–Bi": 2.84, "Y–Ag": 3.09}, "neighbours": {"Y": "4 Ag at 3.09 Å and 8 Bi (4 at 3.44 and 4 at 3.54 Å)", "Ag": "4 Bi at 2.84 Å and 4 Y at 3.09 Å", "Bi": "3 Ag at 2.84 Å and 6 Y (3 at 3.44 and 3 at 3.54 Å)"}, "shortest_distances_of_other_pairs_Å": {"Bi–Bi": 3.72}, "lowest_mixture_of_other_formulas": [{"formula": "YBi", "space_group": "Fm-3m", "share_of_atoms": 0.6, "formation_energy_eV_per_atom": -1.141, "structure_is_from": "the Materials Project"}, {"formula": "Ag", "share_of_atoms": 0.3}, {"formula": "Bi", "share_of_atoms": 0.1}], "energy_above_that_mixture_meV_per_atom": 123}, "structure": {"cell": {"a": 10.082}, "sites": [["Y", "12a", 0.375, 0, 0.25], ["Ag", "12b", 0.875, 0, 0.25], ["Bi", "16c", 0.0877, 0.0877, 0.0877]], "relaxed_in": "r²SCAN+rVV10", "before_relaxation": {"source": "a calculated one from the Alexandria database", "space_group": "I-43d", "cell": {"a": 10.205}, "sites": [["Y", "12a", 0.375, 0, 0.25], ["Ag", "12b", 0.875, 0, 0.25], ["Bi", "16c", 0.0897, 0.0897, 0.0897]]}}, "notes_on_the_results": {"notes": ["No moments survive from a start with parallel spins.", "The band gap is indirect, from a point near k = (0.28, 0.28, 0) to Γ. At their nearest, the two edges' k-points lie 0.24 Å⁻¹ apart. The least direct gap lies at a point near k = (0.11, 0, 0). Here k is in the reciprocal axes of the conventional cell.", "Spin–orbit coupling changes the gap by at most a third, and on average narrows the direct gaps by under a third of the least one, so the bands are taken not to be inverted by it. Its band edges weren't searched for again with spin–orbit coupling, so its gap with that may be too wide.", "At its size, the gap in r²SCAN+rVV10 is typically 20 to 40% too narrow, by our tests, and can be under half the real one."], "on_the_method": {"known_error": "On compounds with a large volume per atom in our tests, it missed measured formation enthalpies by 0.06 eV per atom and volumes by 1.7% on average. Its competing phases and elements may have used any of our builds. Put on one zero, their energies agreed within 0.13 meV per atom in nine of ten, but about one magnetic run in fifty ended in another state."}}, "run_times": {"relaxation_and_ground_state": ["The learned potential PET-MAD, first guess at the structure, which DFT may not use (20 atoms): 15 s on 4 vCPUs (Intel Xeon).", "r²SCAN+rVV10 single point, 4 runs (20 atoms): from 12 s (3×3×3 k-mesh, spin-polarised) to 34 s (128 k-points) on 4 vCPUs (AMD EPYC), summing to 84 s.", "r²SCAN+rVV10 relaxation (20 atoms, 32 k-points, 5 steps): 14 s on 16 vCPUs (AMD EPYC).", "r²SCAN+rVV10 single point with band energies, 2 runs (20 atoms, 4×4×4 k-mesh): 12 s (bands at 20 k-points) and 16 s (bands at 18 k-points) on 16 vCPUs (AMD EPYC).", "r²SCAN+rVV10+SOC single point with band energies (20 atoms, 3×3×3 k-mesh, bands at 9 k-points): 35 s on 16 vCPUs (AMD EPYC).", "Together these used 27 vCPU-minutes."]}}